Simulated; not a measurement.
{"formula": "CaAu3Ga3", "space_group": "P2_1/m", "property": "relaxed structure and formation energy", "method": {"name": "r²SCAN", "program": "our DFT code", "known_error": "On alloys and other crystals with few anions or none in our tests, it missed measured formation enthalpies by 0.05 eV per atom and volumes by 1.5% on average. Its competing phases and elements may have used any of our builds. Put on one zero, their energies agreed within 0.13 meV per atom in nine of ten, but about one magnetic run in fifty ended in another state."}, "notes": ["The values with spin–orbit coupling rest on a further run, with no atom moved. All the others leave it out. In our tests on six compounds, our DFT code and VASP differed by 0.01 eV per atom on average in the coupling's effect on the formation energy.", "The hull is built from a list of measured and predicted phases of these elements, in the same method. Most of those were relaxed by a learned potential and then loosely by DFT, which in a few left the potential's cell as it was.", "In our tests the cohesive energies of 22 transition metals missed by 0.4 eV per atom on average, and a compound carries its elements' errors in proportion.", "The states at the Fermi level are averaged over about 0.1 eV.", "A label such as Au1 counts that element's sites, in the structure's order.", "The formation energy is relative to fcc Ca, fcc Au and α-Ga.", "Our list of phases has no other structure of this formula, so none was compared."], "structure": {"cell": {"a": 6.973, "b": 4.528, "c": 8.912, "beta": 106.69}, "sites": [["Ca", "2e", 0.1547, 0.25, 0.2924], ["Au", "2e", 0.0849, 0.25, 0.6222], ["Au", "2e", 0.6754, 0.25, 0.438], ["Au", "2e", 0.739, 0.25, 0.9477], ["Ga", "2e", 0.108, 0.25, 0.9156], ["Ga", "2e", 0.4869, 0.25, 0.6618], ["Ga", "2e", 0.5006, 0.25, 0.1239]], "relaxed_in": "r²SCAN", "before_relaxation": {"source": "a calculated one from the Alexandria database", "space_group": "P2_1/m", "cell": {"a": 6.711, "b": 4.685, "c": 9.241, "beta": 106.77}, "sites": [["Ca", "2e", 0.1453, 0.25, 0.2877], ["Au", "2e", 0.0853, 0.25, 0.6184], ["Au", "2e", 0.6635, 0.25, 0.4444], ["Au", "2e", 0.7566, 0.25, 0.9496], ["Ga", "2e", 0.1425, 0.25, 0.9109], ["Ga", "2e", 0.4966, 0.25, 0.6714], ["Ga", "2e", 0.5286, 0.25, 0.138]]}}, "values": {"formation_energy_eV_per_atom": -0.461, "energy_above_hull_meV_per_atom": 38, "cohesive_energy_eV_per_atom": 3.44, "band_gap_eV": 0.0, "states_at_fermi_level_per_eV_per_atom": 0.36, "unenhanced_sommerfeld_coefficient_mJ_per_K2_per_mol_of_atoms": 0.84, "density_g_per_cm3": 10.35, "volume_Å3_per_atom": 19.25, "magnetic_order": "none", "formation_energy_with_spin_orbit_eV_per_atom": -0.477, "band_gap_with_spin_orbit_eV": 0.0, "states_at_fermi_level_with_spin_orbit_per_eV_per_atom": 0.36, "dimensions_of_bonding": 3, "is_polar": false, "nearest_neighbours_Å": {"Au–Ga": 2.57, "Ca–Au": 3.04}, "neighbours": {"Ca": "9 Au at 3.04 to 3.57 Å and 7 Ga at 3.16 to 3.44 Å", "Au1": "2 Ga at 2.57 and 2.72 Å, 5 Au (1 at 2.86, 2 at 2.95 and 2 at 3.13 Å) and 3 Ca (2 at 3.04 and 1 at 3.11 Å)", "Au2": "4 Ga (2 at 2.57, 1 at 2.69 and 1 at 2.71 Å), 3 Au (1 at 2.86 and 2 at 2.95 Å) and 3 Ca (2 at 3.27 and 1 at 3.49 Å)", "Au3": "7 Ga at 2.59 to 2.78 Å and 3 Ca (2 at 3.34 and 1 at 3.57 Å)", "Ga1": "4 Au (1 at 2.57, 2 at 2.65 and 1 at 2.67 Å), 1 Ga at 2.83 Å and 3 Ca (2 at 3.16 and 1 at 3.28 Å)", "Ga2": "5 Au at 2.57 to 2.72 Å, 2 Ga at 2.95 Å and 3 Ca (2 at 3.31 and 1 at 3.44 Å)", "Ga3": "4 Au (1 at 2.59, 1 at 2.71 and 2 at 2.78 Å), 5 Ga (1 at 2.83, 2 at 2.95 and 2 at 3.16 Å) and 1 Ca at 3.19 Å"}, "lowest_mixture_of_other_formulas": [{"formula": "CaAu2Ga2", "space_group": "P4/nmm", "share_of_atoms": 0.476, "formation_energy_eV_per_atom": -0.605, "structure_is_by_analogy": true}, {"formula": "AuGa2", "space_group": "Fm-3m", "share_of_atoms": 0.286, "formation_energy_eV_per_atom": -0.225, "structure_is_from": "the Materials Project"}, {"formula": "CaAu3Ga", "space_group": "Pa-3", "share_of_atoms": 0.238, "formation_energy_eV_per_atom": -0.614, "structure_is_from": "the Materials Project"}], "energy_above_that_mixture_meV_per_atom": 38}, "notes_on_the_results": {"notes": ["DFT reaches this structure both by itself and after a learned potential has taken the relaxation's first steps. No distortion of lower symmetry was looked for, except any that an order of spins or orbitals brings, so the crystal may be unstable against one.", "No lower state came from starting with parallel spins."]}, "run_times": {"relaxation_and_ground_state": ["The learned potential PET-MAD, first guess at the structure, which DFT may not use (14 atoms): 12 s on 4 vCPUs (AMD EPYC).", "Our DFT code, r²SCAN single point, 3 runs (14 atoms): from 20 s (120 k-points, light settings) to 23 s (36 k-points, spin-polarised) on 4 vCPUs (AMD EPYC), summing to 66 s.", "Our DFT code, r²SCAN single point, 3 runs (14 atoms): from 9 s (120 k-points, spin-polarised, light settings) to 14 s (320 k-points) on 16 vCPUs (AMD EPYC), summing to 34 s.", "Our DFT code, r²SCAN relaxation, 3 runs (14 atoms): from 12 s (60 k-points, 5 steps) to 32 s (140 k-points, 10 steps) on 16 vCPUs (AMD EPYC), summing to 67 s.", "Our DFT code, r²SCAN single point with band energies (14 atoms, 180 k-points, bands at 226 k-points): 31 s on 16 vCPUs (AMD EPYC).", "Our DFT code, r²SCAN single point with density of states (14 atoms, 80 k-points, 640-point k-mesh for the density of states): 19 s on 16 vCPUs (AMD EPYC).", "Our DFT code, r²SCAN+SOC single point with density of states (14 atoms, 80 k-points, 640-point k-mesh for the density of states): 78 s on 16 vCPUs (AMD EPYC).", "Together these used 66 vCPU-minutes."]}}